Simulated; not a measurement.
{"formula": "La2O2Se", "space_group": "P6_3/mmc", "property": "elastic stiffness", "method": {"name": "r²SCAN, from the stresses under strains of about 1% with the atoms relaxed, at 0 K", "program": "dft", "known_error": "In our tests of r²SCAN on semiconductors and insulators without moments, the bulk modulus was typically 6% from the measured one (167 crystals), and the shear modulus 4%, mostly too high (57)."}, "notes": ["The constants are the independent ones, in Voigt's notation, with x along a and y in the plane of a and b.", "The first three moduli are a polycrystal's, as Hill's means of Reuss's and Voigt's bounds, and they give the sound speeds and the Debye temperature. The hydrostatic bulk modulus is a single crystal's, in the limit of zero pressure. The minimum conductivity is Cahill's estimate of what vibrations alone would carry in the same solid fully disordered, at high temperature, and isn't the crystal's.", "An elastically stable crystal can still have unstable vibrations.", "The remaining notes are on the crystal's structure and ground state.", "The gap in r²SCAN is typically 20 to 30% too narrow, by our tests."], "values": {"bulk_modulus_GPa": 97.7, "shear_modulus_GPa": 47.9, "young_modulus_GPa": 124, "poisson_ratio": 0.29, "elastically_stable": true, "elastic_constants_GPa": {"C11": 153, "C12": 72.1, "C13": 63.4, "C33": 176, "C44": 53.5}, "density_g_per_cm3": 6.17, "hydrostatic_bulk_modulus_GPa": 97.6, "bulk_modulus_bounds_GPa": [97.6, 97.8], "shear_modulus_bounds_GPa": [47.5, 48.4], "universal_anisotropy_index": 0.1, "bulk_over_shear_modulus": 2.04, "young_moduli_along_x_y_z_GPa": [112, 112, 140], "linear_compressibilities_along_x_y_z_per_TPa": [3.56, 3.56, 3.12], "longitudinal_sound_speed_km_per_s": 5.12, "transverse_sound_speed_km_per_s": 2.79, "mean_sound_speed_km_per_s": 3.11, "debye_temperature_K": 336, "minimum_lattice_thermal_conductivity_W_per_m_K": 0.78}, "structure": {"cell": {"a": 4.08, "c": 14.51}, "sites": [["La", "4f", "1/3", "2/3", 0.1049], ["O", "4f", "1/3", "2/3", 0.5616], ["Se", "2b", 0, 0, 0.25]], "relaxed_in": "r²SCAN", "starting_structure": "a calculated one from the Alexandria database"}, "ground_state": {"method": "r²SCAN", "program": "dft", "energy_above_hull_meV_per_atom": 18, "magnetic_order": "none"}, "notes_on_the_results": {"notes": ["The remaining notes are on the crystal's structure and ground state.", "The crystal lies 18 meV per atom above another structure of this formula, a measured one (COD 2310832) in space group P-3m1."]}, "run_times": {"this_property": ["r²SCAN relaxation in a fixed cell for the elastic constants, 2 runs (10 atoms, 98 k-points, 4 steps): 17 s each on 4 vCPUs (AMD EPYC).", "r²SCAN relaxation in a fixed cell for the elastic constants, 2 runs (10 atoms, 98 k-points): 12 s (3 steps) and 13 s (4 steps) on 16 vCPUs (AMD EPYC).", "Together these used 8.9 vCPU-minutes."]}}